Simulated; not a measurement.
{"formula": "CoIr", "space_group": "Pnma", "property": "electric field gradients and quadrupole couplings", "method": {"name": "r²SCAN", "program": "dft", "known_error": "These runs use the DFT code's usual PAW data, as the ground state did."}, "notes": ["The gradients are for atoms at rest. Vzz is the tensor's principal value of largest size. A coupling is the size of eQVzz/h, for the isotope's tabulated quadrupole moment Q (Stone, IAEA, INDC(NDS)-0833, 2021).", "Spin–orbit coupling is left out, which can move the gradients at and beside Ir. In our tests it moved some heavy elements' by next to nothing, and Bi's in Bi₂Se₃ by over half.", "The gradients are those of the magnetic state, whose order, uneven filling of the orbitals or slight distortion can give a site a gradient or an asymmetry that the structure's symmetry forbids. Where it makes a site's atoms differ, the largest is given. An NQR line leaves out the hyperfine field of that order, which would split it.", "The remaining notes are on the crystal's structure and ground state.", "r²SCAN puts the magnetic metals Cr, Fe and Co too low in energy beside many of their compounds, so one that has been made can seem unstable, most of all where that element is among its competing phases.", "r²SCAN can give a metal moments that are too large, or that the real one lacks, and can choose the wrong order."], "caution": "Some of these results are doubtful; see the notes after them.", "values": {"sites": {"Co": {"Vzz_1e21_V_per_m2": 0.65, "asymmetry": 0.48, "isotope": "59Co", "quadrupole_coupling_size_MHz": 6.57, "highest_NQR_line_MHz": 1.37}, "Ir": {"Vzz_1e21_V_per_m2": 2.88, "asymmetry": 0.14, "Vzz_axis": "at 80° to its shortest bond (to Co)", "isotope": "191Ir", "quadrupole_coupling_size_MHz": 56.8, "highest_NQR_line_MHz": 28.5}}}, "structure": {"cell": {"a": 4.556, "b": 4.218, "c": 5.258}, "sites": [["Co", "4c", 0.0796, 0.25, 0.1247], ["Ir", "4c", 0.0858, 0.25, 0.6265]], "relaxed_in": "r²SCAN", "starting_structure": "a calculated one from the Alexandria database"}, "ground_state": {"method": "r²SCAN", "program": "dft", "energy_above_hull_meV_per_atom": 49, "magnetic_order": "ferromagnetic"}, "notes_on_the_results": {"notes": ["Among the atoms of Ir, Vzz lies along 2 different directions.", "By Löwdin's projections in the DFT code, Ir's d orbitals hold 7.97 electrons, and dxy + dx²−y² − (dxz + dyz)/2 − dz² is +0.05, with z along the axis of Vzz. These counts move charge from anions to cations, so they compare only between sites with like neighbours, and to about 0.03 electron. A positive imbalance makes Vzz more positive, but uneven p orbitals, which aren't counted, often outweigh it.", "The gradient at Ir is less sure than the known error says.", "At Co, a coarser mesh of k-points may change the gradient by up to a quarter, or by 0.04 × 10²¹ V/m² where it is small.", "The remaining notes are on the crystal's structure and ground state.", "Another structure of this formula, one from the Materials Project in space group P-6m2, lies 38 meV per atom below the crystal."]}, "run_times": {"this_property": ["r²SCAN single point with electric field gradients (8 atoms, 3,900 k-points, spin-polarised): 54 s on 16 vCPUs (Intel Xeon).", "r²SCAN single point with electric field gradients on a coarser k-mesh as a check (8 atoms, 1,760 k-points, spin-polarised): 44 s on 16 vCPUs (Intel Xeon).", "r²SCAN single point (8 atoms, 864 k-points, spin-polarised): 36 s on 16 vCPUs (AMD EPYC).", "Together these used 36 vCPU-minutes."]}}